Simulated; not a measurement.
{"formula": "PuMoB4", "space_group": "Pbam", "property": "surface energy and work function", "of": {"face": "(1 0 0)", "termination": "B, with PuMoB2 at 0.61 Å beneath it as cut"}, "method": {"name": "r²SCAN on a slab", "program": "dft", "known_error": "In our r²SCAN tests on four faces of Fe and Ni, work functions were 0.25 to 1.0 eV too low, and Fe's mean surface energy matched measurement; other magnets' are untested."}, "notes": ["The slab was started in the crystal's magnetic order, and no other was tried at the face.", "Its f electrons can settle in other orbitals than the crystal's, which isn't checked directly. In our tests that moved a metal's surface energy by about 0.1 J/m², and made an oxide's far too high.", "The surface stress is rough: in our test on one face of a metal, it went from 0.8 to 1.9 N/m with the mesh and the thickness.", "The moments are sizes, for each element's outermost atoms, however deep those lie. Each is within a sphere whose radius is about 0.4 of its atom's shortest bond, so a change in that bond at the face changes the value by that alone.", "The slab is bare and stoichiometric. A learned potential (PET-OMat) chose its cut and starting positions, from which r²SCAN relaxed it. A reconstruction may have been missed, and no other thickness was tried.", "The values leave out spin–orbit coupling.", "The remaining notes are on the crystal's structure and ground state.", "A partly filled 5f shell has several states in r²SCAN, and a calculation can end in one that is up to 0.1 eV per atom above the lowest, with another gap and another ranking of the magnetic orders. In our tests, r²SCAN's volumes for metals with moments on plutonium ran from 6% too small to 10% too large.", "The ground state's moments on plutonium are the spins alone, without the orbital moments that spin–orbit coupling brings. The real moments on plutonium, and their order, may be quite different, and in many such metals they vanish.", "DFT can miss strong correlation in the 5f bands of plutonium, so the real states at the Fermi level may be quite different.", "r²SCAN can give a metal moments that are too large, or that the real one lacks, and can choose the wrong order."], "structure": {"cell": {"a": 6.042, "b": 11.661, "c": 3.646}, "sites": [["Pu", "4g", 0.1223, 0.1509, 0], ["Mo", "4g", 0.1311, 0.4158, 0], ["B", "4h", 0.025, 0.6924, 0.5], ["B", "4h", 0.114, 0.5474, 0.5], ["B", "4h", 0.1343, 0.9687, 0.5], ["B", "4h", 0.2137, 0.814, 0.5]], "relaxed_in": "r²SCAN", "starting_structure": "a calculated one from the Materials Project", "slab": {"atoms": 48, "thickness_A": 12.1, "surface_cell": {"a": 3.65, "b": 11.66, "gamma": 90.0}}}, "values": {"surface_energy_J_per_m2": 2.98, "work_function_eV": 3.8, "tensile_surface_stress_averaged_over_directions_N_per_m": 2.5, "outer_atoms_move_out_from_slab_middle_A": {"B": -0.47}, "moment_within_spheres_of_topmost_atoms_μB": {"Pu": 4.77}, "their_moment_within_spheres_in_the_crystal_μB": {"Pu": 4.34}}, "ground_state": {"method": "r²SCAN", "program": "dft", "energy_above_hull_meV_per_atom": 4, "magnetic_order": "antiferromagnetic"}, "notes_on_the_results": {"notes": ["The cut breaks 28.2 Pu–B (2.73 to 2.77 Å), 18.8 Mo–B (2.39 to 2.41 Å), 9.4 B–B (1.77 to 1.88 Å), 9.4 Pu–Mo (3.07 to 3.17 Å) and 2.4 Mo–Mo (2.52 Å) bonds per nm², for the two new faces together.", "Another cut of this face gives 2.72 J/m²."]}, "run_times": {"this_property": ["The learned potential PET-OMat, first guess at the structure, which DFT may not use (24 atoms): 10 s on 4 vCPUs (AMD EPYC).", "The learned potential PET-OMat, screening and relaxations of candidate slabs, 4 runs: from 43 s (at most 96 atoms, 1 face) to 5.1 min (at most 96 atoms, 12 faces) on 16 vCPUs (AMD EPYC), summing to 8.8 min.", "r²SCAN relaxation in a fixed cell, with its SCF unconverged, 4 runs (spin-polarised, cell with vacuum): from 19 min (48 atoms, 40 k-points) to 3.2 h (120 atoms, 12 k-points) on 16 vCPUs (AMD EPYC), summing to 5.8 h.", "r²SCAN relaxation in a fixed cell, out of memory (120 atoms, 12 k-points, spin-polarised, cell with vacuum): 5 s on 32 vCPUs (AMD EPYC).", "r²SCAN relaxation in a fixed cell (24 atoms, 60 k-points, spin-polarised, cell with vacuum, 6 steps): 7.5 min on 16 vCPUs (AMD EPYC).", "r²SCAN relaxation in a fixed cell, 2 runs (48 atoms, 40 k-points, spin-polarised, cell with vacuum): 36 min (5 steps) and 55 min (6 steps) on 32 vCPUs (AMD EPYC).", "r²SCAN single point, 3 runs (24 atoms, spin-polarised): from 6.9 min (810 k-points) to 11 min (135 k-points, cell with vacuum) on 16 vCPUs (AMD EPYC), summing to 26 min.", "r²SCAN single point, 2 runs (48 atoms, 75 k-points, spin-polarised, cell with vacuum): 27 to 40 min each on 32 vCPUs.", "r²SCAN single point, with its SCF unconverged (48 atoms, 75 k-points, spin-polarised, cell with vacuum): 27 min on 16 vCPUs (AMD EPYC).", "Together these used 195 vCPU-hours.", "These runs were for 4 cuts of its faces together."]}}